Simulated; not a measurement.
{"formula": "Mg3Ga3Sn", "space_group": "Cmmm", "property": "Mössbauer parameters", "of": {"nucleus": "119Sn"}, "method": {"name": "r²SCAN", "program": "dft", "known_error": "In our tests its isomer shifts missed 27 measured ones by 0.12 mm/s on average, and its splittings were typically a quarter off, and too large for tin(II)."}, "notes": ["The parameters are for atoms at rest. Velocities are for the γ ray of 23.87 keV. The splitting has the sign of eQVzz, for the excited level's tabulated quadrupole moment Q of −132 mb (Stone, IAEA, INDC(NDS)-0833, 2021).", "The isomer shift is against CaSnO₃ or SnO₂, from the density at the nucleus by a straight line that is fitted to the measured shifts of 27 sites. How well it ranks similar crystals hasn't been tested.", "Spin–orbit coupling is left out, which can move the gradients at and beside Sn. In our tests it moved some heavy elements' by next to nothing, and Bi's in Bi₂Se₃ by over half.", "The remaining notes are on the crystal's structure and ground state.", "r²SCAN puts grey tin, the reference for Sn, about 0.1 eV per atom too far below white tin, the metal (against the real difference in Mehl et al., arXiv:2010.07168). So a metal's formation energy can be about 0.1 eV too high for each Sn atom, as our fit to measured intermetallics also finds, with a wide scatter. That changes its energy above the hull only where elemental Sn is a competing phase."], "structure": {"cell": {"a": 9.513, "b": 9.41, "c": 6.406}, "sites": [["Mg", "4k", 0, 0, 0.2462], ["Mg", "8m", 0.25, 0.25, 0.2343], ["Ga", "4g", 0.347, 0, 0], ["Ga", "4i", 0, 0.257, 0], ["Ga", "4j", 0, 0.2734, 0.5], ["Sn", "4h", 0.2788, 0, 0.5]], "relaxed_in": "r²SCAN", "starting_structure": "a calculated one from the Alexandria database"}, "values": {"sites": {"Sn": {"isomer_shift_mm_per_s": 2.16, "quadrupole_splitting_mm_per_s": 0.55, "Vzz_1e21_V_per_m2": -6.63, "asymmetry": 0.24, "Vzz_axis": "along b"}}}, "ground_state": {"method": "r²SCAN", "program": "dft", "energy_above_hull_meV_per_atom": 121, "magnetic_order": "none"}, "notes_on_the_results": {"notes": ["By Löwdin's projections, Sn's valence shell holds 1.58 s and 3.32 p electrons, of which the p orbital along the axis of Vzz holds 1.16 electrons, and the two across it 1.08 each on average. These counts move charge from anions to cations, so they compare only between sites with like neighbours, and to about 0.03 electron. In our tests an imbalance of under 0.2 electron followed the gradient poorly. In a few test crystals an s electron was worth about +3.6 mm/s of shift, and a p electron −0.4."]}, "run_times": {"this_property": ["r²SCAN single point with electric field gradients, 2 runs (14 atoms): 9 s (640 k-points) and 13 s (320 k-points) on 16 vCPUs.", "r²SCAN single point (14 atoms, 320 k-points): 8 s on 16 vCPUs (AMD EPYC).", "Together these used 8.0 vCPU-minutes."]}}